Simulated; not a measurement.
{"formula": "Al4GeS4", "space_group": "Pa-3", "property": "vacancy", "of": {"defect": "Al vacancy", "site": ["Al", "8c", 0.2213, 0.2213, 0.2213], "charge": 0}, "method": {"name": "r²SCAN supercell, relaxed in a fixed cell", "program": "dft", "known_error": "In 25 pure metals the vacancy's energy was 0.3 eV from the measured one on average and up to 1.1 eV off, and five vacancies other than O's in compounds with a gap were 0.2 to 1.1 eV too low; no alloy or metallic compound was checked, and of magnetic compounds only two oxides, whose O vacancies were 0.3 and 0.9 eV too high."}, "notes": ["It is in a supercell of 72 atoms that repeats every 11.5 Å.", "In the compound the chemical potential of Al is at most its element's, and wherever it is lower, the vacancy costs less by as much.", "Only the neutral defect was calculated, though in a crystal with a gap a charged one may cost less.", "An element's sites are numbered in the order in which the structure lists them.", "The remaining notes are on the crystal's structure and ground state.", "The gap in r²SCAN is typically 20 to 30% too narrow, by our tests."], "structure": {"cell": {"a": 11.526}, "sites": [["Al", "8c", 0.2213, 0.2213, 0.2213], ["Al", "24d", 0.0384, 0.5691, 0.7227], ["Ge", "8c", 0.0982, 0.0982, 0.0982], ["S", "8c", 0.4158, 0.4158, 0.4158], ["S", "24d", 0.0883, 0.7492, 0.159]], "relaxed_in": "r²SCAN", "starting_structure": "a guess, made by putting other elements into another crystal's structure, and relaxing or resizing it with learned potentials"}, "values": {"formation_energy_with_its_atom_put_in_its_element_eV": 4.07, "the_same_with_no_atom_moved_eV": 5.02, "element_as": "fcc Al (space group Fm-3m)", "change_of_net_moment_muB": 0.9}, "ground_state": {"method": "r²SCAN", "program": "dft", "energy_above_hull_meV_per_atom": 0, "magnetic_order": "none"}, "notes_on_the_results": {"notes": ["Of the sites that DFT relaxed, the cheapest is Al1.", "Relaxing moves the nearest atoms: 3 S by 0.04 Å outwards; 1 Ge by 0.77 Å outwards. The distances that shorten by 0.4 Å or more, to under 3.6 Å, are 1 Ge–Ge from 3.92 to 2.89 Å and 3 Al–Ge from 4.03 to 3.51 Å.", "The crystal's gap in r²SCAN is 3.17 eV, and the vacancy leaves 2.0 empty states in it, about 1.6 eV above the valence band, and 1.0 empty states about 0.1 eV above the valence band.", "One Al lies 8.8 Å away, about as far as the supercell reaches, yet its bond to one Ge, which is 6.4 Å from the defect, goes from 2.46 to 2.64 Å. So the distortion may be that of the defect and its copies together, and a lone one's may differ. A learned potential (PET-OMat) gave DFT its first guesses, and found no other low minimum by pushing the atoms around this vacancy. From the undistorted crystal, DFT reached the same energy. Eight further starting structures for DFT had a new bond between two of the vacancy's anions, or one anion moved into the empty site. Those gave no clearly lower form. Also relaxed: Al2 from its first guess, 0.24 eV higher (its largest move is Ge's 1.04 Å and its shortest new contact is Ge–S at 2.67 Å); Al2 from a starting structure with an anion in the empty site, 0.98 eV higher (its largest move is S's 1.89 Å, its shortest new contact is Ge–S at 2.34 Å and its highest filled level lies about 0.4 eV above the valence band); Al2 from a starting structure with an anion in the empty site, 1.89 eV higher (its largest move is S's 2.38 Å, its shortest new contact is S–S at 2.10 Å and its highest filled level lies about 0.8 eV above the valence band)."]}, "run_times": {"this_property": ["The learned potential PET-OMat, relaxations of a supercell with a vacancy (71 atoms, 2 defect positions): 42 s on 16 vCPUs (Intel Xeon).", "r²SCAN relaxation in a fixed cell, 27 runs (4 k-points): from 17 s (71 atoms, 5 steps) to 1.7 min (71 atoms, spin-polarised, 7 steps) on 16 vCPUs (Intel Xeon), summing to 25 min.", "r²SCAN single point, 29 runs (71 atoms, spin-polarised): from 17 s to 81 s (both of those: 4 k-points) on 16 vCPUs (Intel Xeon), summing to 20 min.", "r²SCAN single point, 2 runs (72 atoms): 20 s (4 k-points) and 24 s (3×3×3 k-mesh) on 4 vCPUs.", "Together these used 12 vCPU-hours.", "Its runs, timed or not, include those on the perfect crystal, but not any shared ones behind its element's energy."]}}